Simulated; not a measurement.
{"formula": "Ba3CeMn2O9", "space_group": "P-3m1", "property": "Bader charges", "method": {"name": "r²SCAN+U (U = 1 eV on Ce and 1.7 eV on Mn), with Bader's analysis of the density", "program": "our DFT code", "known_error": "In our tests on over 100 crystals, our DFT code's and VASP's mean charges of an element differed by 0.01 e in the median, and by about 0.3 e at most, in perchlorates, where our DFT code's match a calculation with all the electrons."}, "notes": ["A Bader charge is not an oxidation state: in a salt it's usually smaller, and in an alloy it also counts how the atoms share the space.", "Our own script averages the atoms' charges, and gives any maximum of the density on a bond between two like atoms of a non-metal or metalloid to those atoms.", "The remaining notes are on the crystal's structure and ground state.", "In our tests on oxides, the gap in r²SCAN with a U missed measured ones by 0.5 eV on average, and was about as often too wide as too narrow.", "r²SCAN+U can choose the wrong magnetic order, or give one to a crystal that really has none."], "caution": "The crystal's structure or ground state is in some doubt; see the notes after the results.", "values": {"mean_charges_e": {"Ba": 1.57, "Ce": 2.3, "Mn": 1.99, "O": -1.22}, "mean_basin_volumes_Å3": {"Ba": 21.1, "Ce": 14.6, "Mn": 6.9, "O": 12.3}}, "structure": {"cell": {"a": 5.733, "c": 7.106}, "sites": [["Ba", "1a", 0, 0, 0], ["Ba", "2d", "1/3", "2/3", 0.3122], ["Ce", "1b", 0, 0, 0.5], ["Mn", "2d", "1/3", "2/3", 0.8425], ["O", "3e", 0.5, 0, 0], ["O", "6i", 0.1791, 0.8209, 0.6855]], "relaxed_in": "r²SCAN+U (U = 1 eV on Ce and 1.7 eV on Mn)", "starting_structure": "a calculated one from the Alexandria database"}, "ground_state": {"method": "r²SCAN+U", "program": "our DFT code", "energy_above_hull_meV_per_atom": 67, "magnetic_order": "antiferromagnetic"}, "notes_on_the_results": {"notes": ["The remaining notes are on the crystal's structure and ground state.", "Another structure of this formula, one built by analogy with a form of Ba₃ErMn₂O₉, in space group P6_3/mmc, lies 66 meV per atom below the crystal."]}, "run_times": {"this_property": ["Our DFT code, r²SCAN+U single point with Bader charges (15 atoms, 243 k-points, spin-polarised): 35 s on 16 vCPUs (Intel Xeon)."]}}